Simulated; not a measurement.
{"formula": "CdZnTe2", "space_group": "P-4m2", "property": "a calculation that gave no result", "of": {"calculation": "a search for hops in a learned potential", "settings": {"ion": "Te", "by": "interstitial"}}, "method": {"name": "a search for hops in a learned potential, for the crystal as relaxed in r²SCAN+rVV10", "program": "UPET 0.3.1, and the DFT code"}, "notes": ["The remaining notes are on the crystal's structure and ground state.", "The gap in r²SCAN+rVV10 is typically 20 to 30% too narrow, by our tests.", "With spin–orbit coupling a gap in r²SCAN+rVV10 is usually too narrow, so it needn't be nearer the real one than the gap without."], "caution": "Some of these results are doubtful; see the notes after them.", "structure": {"cell": {"a": 4.436, "c": 6.346}, "sites": [["Cd", "1a", 0, 0, 0], ["Zn", "1c", 0.5, 0.5, 0.5], ["Te", "2g", 0, 0.5, 0.2705]], "relaxed_in": "r²SCAN+rVV10", "starting_structure": "an ordered model of a disordered alloy, made by putting other elements into a structure from the Materials Project or the Crystallography Open Database and relaxing it with the learned potential PET-OMat"}, "ground_state": {"method": "r²SCAN+rVV10", "program": "dft", "energy_above_hull_meV_per_atom": 12, "magnetic_order": "none"}, "notes_on_the_results": {"notes": ["No barrier is given for interstitial Te, since the learned potential PET-MAD lets the extra Te bond to another, as a neutral atom would and an ion wouldn't, so it may have missed the ion's own hops. So DFT had no sound path to calculate. The search ran in the learned potential PET-MAD, in a supercell of 64 atoms that repeats every 12.7 Å, with the crystal's lattice held. The interstitial and its saddles were then relaxed again in a cell of 256 atoms (21.8 Å), whose energies are given. The potential has no notion of charge. The interstitial can rest in several forms. Form A is a pair of Te atoms 2.79 Å apart that share one Te site. Form B, which is 0.35 eV higher, is a pair of Te atoms 2.82 Å apart that share one Te site. Form C, which is 0.69 eV higher, is a pair of Te atoms 2.68 Å apart that share one Te site. Energies are counted from the interstitial's lowest form. The interstitial's lowest hops are one from form A to form A, in which 3 atoms move together, by 1.65, 1.49 and 1.49 Å, with its saddle at 0.31 eV; one from form B to form B, in which 3 atoms move together, by 1.31, 1.31 and 1.06 Å, at 0.37 eV; one from form A to form B, of 1.97 Å, at 0.51 eV; one from form B to form B, of 1.93 Å along a, at 0.64 eV; one from form B to form B, in which 3 atoms move together, by 2.93, 1.31 and 1.31 Å, at 0.68 eV. Of 40 candidate hops, 14 were followed to a saddle, and 5 of those proved to be several hops in a row. As the potential relaxes them, without DFT, the hops that it followed to a saddle cross the crystal along a, or along a like direction in a separate row at 0.31 eV. That figure doesn't count as a value. Every barrier, place, length and energy here, but the perfect crystal's, comes from structures that the learned potential relaxed and DFT didn't. In the supercell the potential has 0.31 eV for the saddle that limits its own easiest path, and on the same structures, with no atom moved, a second potential, PET-OMat, has 0.19 eV.", "In hindsight, the atoms don't move in step in the hop whose moves are 2.93, 1.31 and 1.31 Å, though they're said to move together. At the top of its path, at least one of them has under a third of the fastest one's pace, for the length of its move.", "The remaining notes are on the crystal's structure and ground state.", "Another structure of this formula, one from the Materials Project in space group I-42d, lies 8 meV per atom below the crystal."]}, "run_times": {"this_calculation": ["The learned potential PET-MAD, relaxations and nudged elastic bands for an interstitial's hops (65 atoms, at least 14 paths, minima and saddles relaxed again with 257 atoms): 19 min on 16 vCPUs (AMD EPYC)."]}}